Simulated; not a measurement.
{"material": "amorphous Si₇₈Zr₂₂ oxynitride with 35% N", "nominal_atomic_percent": {"N": 22.05, "O": 40.94, "Si": 28.87, "Zr": 8.14}, "how_its_cells_were_made": "The learned potential PET-MAD-S 1.6 cooled 6 melts of about 100 atoms (starting temperature 3900 to 4400 K) at 85 to 97 K/ps, with its pressure corrected to DFT's, to 45% of their starting temperature, and then to 300 K in a few ps. VASP, in r²SCAN+rVV10 without spin, then relaxed each glass's atoms and volume at 0 K. Springs kept the hot anions from pairing. So fast a quench leaves more disorder than a real glass has, and the composition may really crystallise or unmix.", "cell": "Number 1 of 6. One cell's values scatter about the glass's.", "atoms_in_the_cell": {"N": 22, "O": 41, "Si": 29, "Zr": 8}, "structure": {"method": "A learned potential's quench, last relaxed in r²SCAN+rVV10 by our DFT code.", "cubic_cell_side_angstrom": 10.891, "positions_angstrom": {"N": [[7.46, 4.04, 10.82], [10.59, 9.65, 8.88], [7.03, 3.48, 4.49], [2.7, 2.84, 5.41], [4.79, 4.69, 0.53], [7.99, 2.68, 7.33], [5.17, 7.35, 6.25], [6.93, 6.94, 0.12], [8.63, 10.81, 7.27], [3.66, 7.13, 0.1], [2.07, 4.91, 0.86], [10.03, 2.7, 0.58], [3.13, 2.26, 0.73], [1.85, 0.67, 9.07], [10.08, 1.6, 8.87], [9.5, 10.42, 4.34], [5.12, 3.23, 2.78], [3.18, 9.78, 1.95], [8.13, 8.36, 2.36], [6.92, 5.54, 2.17], [5.9, 8.92, 8.84], [4.27, 0.46, 9.24]], "O": [[3.75, 5.04, 6.52], [3.47, 7.77, 8.34], [1.8, 5.48, 4.82], [0.98, 3.63, 3.46], [3.9, 0.8, 4.22], [5.58, 5.64, 4.45], [9.85, 4.28, 9.09], [3.17, 0.49, 6.66], [9.3, 3.73, 3.15], [6.08, 6.56, 8.61], [1.18, 3.19, 9.83], [8.38, 8.21, 8.84], [0.28, 3.63, 6.14], [5.26, 2.81, 6.3], [10.26, 5.93, 1.76], [5.15, 10.06, 0.34], [2.9, 8.25, 4.29], [10.18, 7.18, 4.23], [5.67, 2.12, 0.29], [9.6, 8.48, 6.51], [9.06, 0.03, 1.31], [5.48, 8.08, 2.22], [7.08, 0.25, 5.0], [1.13, 7.13, 9.42], [7.72, 7.03, 5.27], [10.43, 8.38, 0.37], [3.45, 5.9, 2.74], [7.44, 1.34, 9.55], [1.23, 0.55, 4.9], [7.71, 1.62, 2.89], [5.9, 3.36, 8.74], [6.86, 4.99, 6.74], [5.81, 10.65, 2.71], [9.63, 5.92, 6.54], [9.17, 1.91, 5.16], [0.73, 9.57, 3.12], [2.0, 9.13, 10.26], [3.3, 2.75, 8.03], [0.1, 1.16, 2.64], [0.46, 0.39, 0.13], [1.43, 7.49, 2.27]], "Si": [[6.41, 5.27, 0.45], [2.69, 7.61, 9.79], [6.66, 2.73, 10.05], [3.14, 1.12, 8.15], [6.5, 3.46, 7.22], [6.4, 6.27, 5.8], [4.85, 9.56, 1.93], [6.97, 7.66, 9.45], [10.26, 1.11, 1.19], [2.21, 8.79, 2.92], [1.4, 3.85, 5.0], [3.72, 3.46, 6.62], [0.43, 8.51, 9.97], [8.62, 0.36, 5.56], [6.92, 7.34, 1.84], [5.02, 7.63, 7.89], [10.45, 2.98, 9.83], [5.31, 10.2, 9.65], [8.47, 1.35, 8.25], [9.32, 7.17, 5.58], [0.14, 0.05, 3.83], [4.65, 3.05, 1.16], [6.17, 4.46, 3.4], [3.56, 5.8, 1.04], [2.71, 1.14, 5.24], [2.1, 3.43, 0.19], [9.25, 9.27, 7.87], [0.26, 0.33, 9.3], [8.38, 2.69, 3.95]], "Zr": [[7.91, 10.4, 2.87], [1.25, 5.45, 2.68], [3.63, 6.46, 4.88], [5.71, 1.6, 4.05], [2.84, 0.17, 0.02], [9.03, 4.39, 1.36], [9.56, 4.11, 7.11], [10.17, 7.96, 2.32]]}}, "density": {"method": "The volume that VASP's r²SCAN+rVV10 gave after the learned potential's quench.", "known_error": "It was 4% from the measured density (root mean square) in 45 oxide glasses and dense films.", "g_per_cm3": 3.22}, "thermal_conductivity": {"method": "Calculated by the harmonic theory of Allen and Feldman, in r²SCAN+rVV10 without spin, by our plane-wave PAW DFT code. That relaxed the cell's atoms again at its volume, to 0.003 eV/Å, and found its force constants by perturbation theory, at 500 eV and Γ. They were interpolated to 4×4×4 wavevectors, with the long-ranged forces of the Born charges. A mode's diffusivity sums its couplings to the others by the heat flux, and we gave that sum's delta function a Gaussian's standard deviation of 1.5 meV, which is four spacings of the lower half of the modes. The modes have Bose–Einstein statistics, and the structure is frozen at every temperature. Anharmonicity, the long free paths of sound waves, any electrons' heat and a film's interfaces are left out.", "known_error": "It usually reads low, and it failed its check on films. For about 55 bulk oxide glasses at room temperature, it gave a median 0.8 of the measured value, and 0.65 to 1.1 for eight in ten. About a quarter of those were measured as diffusivities, which we multiplied by our own heat capacities. For 19 oxide and nitride films the median was 0.8 too, but that range was 0.5 to 1.6, and it predicted the changes between one laboratory's films no better than assuming none. In–Zn and In–Ga–Zn oxides read 0.45 to 0.75, and no oxide of Hf or Zr could be checked. Other temperatures are nearly unchecked, and the cold values can be much lower still, as Si₃N₄'s was at 100 K.", "at_300_k_w_per_m_k": 0.822, "along_x_y_and_z_at_300_k_w_per_m_k": [0.861, 0.748, 0.855], "by_temperature_w_per_m_k": {"100 K": 0.372, "150 K": 0.538, "200 K": 0.66, "250 K": 0.751, "300 K": 0.822, "400 K": 0.918, "500 K": 0.979, "600 K": 1.02}}, "dielectric_response": {"method": "Perturbation theory in r²SCAN+rVV10 by our DFT code, on a shifted 2×2×2 mesh, with the ions' part from the harmonic modes at Γ. One soft mode can dominate that part in a cell.", "known_error": "These weren't themselves checked against measurements. In 356 oxide cells both constants were a median 2% above those of a method in VASP, whose static constant erred by about 25% against measured oxides. That one was 1.6 to 1.8 times too high for five of nine films with much La or Zr, and only 0.4 to 0.6 of the four highest measured constants, those of Nb₂O₅, SrTa₂O₆, LaLuO₃ and a bismuth borate.", "electronic_dielectric_constant": 3.36, "static_dielectric_constant": 8.31, "mean_born_charges_e": {"N": -2.31, "O": -1.98, "Si": 3.28, "Zr": 4.57}}, "run_times": ["r²SCAN+rVV10 relaxation, perturbation theory with a field and Allen–Feldman sums in our DFT code (100 atoms): 492 s on 16 vCPUs (AMD EPYC)."]}